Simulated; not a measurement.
{"step": "Cu(P(CH3)3)(acac)* → Cu(P(CH3)3)* + acac*", "covered_by": "Al*, 29 in the cell, or 15.9 a nm²", "abbreviations": {"acac": "acetylacetonate, C5H7O2"}, "face": "θ-CuAl₂(001)", "about": "Part of a network of reactions for the thermal atomic layer deposition of CuAl2 on itself. The slab was cut from the crystal at rev-vdW-DF2's lattice (a = 6.044, c = 4.870 Å), and is 7.1 Å thick, with its lowest 55% of atoms held and Al outermost. In rev-vdW-DF2 it had the lowest surface energy of 29 endings of 9 low-index faces that aren't polar, each in its smallest cell, at chemical potentials midway between those of the film's equilibria with its two neighbouring solids. In rev-vdW-DF2's tests of this slab with Cl, CO and an adatom, a finer k-mesh than the energies' moved an energy of adsorption by up to 0.07 eV (5.8%), a wider cell (where the site was the same) by 0.02 eV (1.8%), and more held layers by 0.10 eV (8.0%), where the percentages are of those energies' mean size. The film is taken to be this form of the crystal, though it may grow in another, or be amorphous.", "method": "Plane-wave PAW DFT in our DFT code. rev-vdW-DF2 made the structures and vibrations, from starts that learned potentials proposed, and r²SCAN+rVV10, optB88-vdW and RPBE are single points on those structures. optB88-vdW is close kin to rev-vdW-DF2, so their agreement shows little. RPBE has no dispersion, so it binds large fragments too weakly, to the slab and to each other. A star marks what is adsorbed. Energies are electronic, with no zero-point energy unless they say so. PET-MAD ran with D3 dispersion. The slab is Al80Cu30, with its lowest 60 atoms held, in a cell of 1.83 nm² by 30 Å, with a dipole correction. Its k-mesh is 2×2 shifted for structures and 3×3 for energies, which are extrapolated from a Gaussian smearing of 0.2 eV. Each energy had a search for lower electronic states. rev-vdW-DF2's also tested for a magnet, and the other methods have spin only where it found one. In a bond or a structure the slab's atoms are marked (s) and the layer's (l), and z is from the slab's highest atom under the layer alone. Atoms count as bonded within 1.22 times the sum of their covalent radii plus 0.1 Å, and hollows of different stacking aren't told apart. Wavenumbers are with the slab held still, so by the reduced mass the stretch of a bond to one of its atoms is too low, by up to about half where that atom is much the lighter. The layer is held still too, so the stretch of a heavy atom's bond to one of its light atoms can be several times too low. The layer serves as the surface. Its atoms stay near their places in the lowest arrangement found in which all touch the slab, and none of the slab's moves by over about 1.8 Å. Each energy is taken against that layer alone. Whatever the equation names is added to the whole layer. Whether such a layer would form, or last at a process's temperature, isn't tested here. Each reactant and product is at its lowest found, in a cell of its own with the whole layer.", "the_layer_alone_in_rev-vdW-DF2": {"copies_by_their_bonds": {"Al to 4 Al and 1 Cu": 9, "Al to 2 Al": 7, "Al to 1 Al": 7, "no bond to the slab": 3, "Al to 3 Al": 2, "Al to 3 Al and 1 Cu": 1}, "contacts_of_bonding_length_between_copies": {"Al–Al": 73}}, "search": "The learned potential PET-MAD began 32 scans, and refined the lowest. DFT tried 2 of its lowest paths, and a lower one may exist. Moves between sites are taken to be faster than the step.", "known_errors": ["Against 15 barriers of small molecules on Ru, Rh, Ir and NiAl, derived from measurements (three are those of functionals that match molecular beams, one of them RPBE), the mean absolute error was 0.41 eV (46% of the mean size) in rev-vdW-DF2, 0.50 (55%) in r²SCAN+rVV10, 0.35 (39%) in optB88-vdW and 0.16 (18%) in RPBE. On average rev-vdW-DF2 put the 7 from the gas 0.56 eV (77%) too low, the 5 splittings on the surface 0.29 eV (31%) too low and the 3 recombinations 0.28 eV (22%) too high. In rev-vdW-DF2, 29 differences between them of over 0.2 eV (0.87 on average) were 58% off, and 86% had the right sign. So rev-vdW-DF2 missed our pass mark (0.2 eV and 25%, with differences under 50% off and 85% right in sign). RPBE met it. Trends between faces are barely tested. No measured case had a halogen, a precursor or a large ligand, or was on Mo or a silicide.", "In all 26 whole reactions that were checked against tabulated enthalpies (of metal halides, carbonyls and RuO₄), all four methods put the way from the gaseous precursor to the film too far uphill, by a mean 1.6 to 1.9 eV a molecule (47% to 57% of the mean size). Their spread doesn't show this error, and how it's shared among the steps is unknown.", "That check is of clean faces. Among spectators only two values were checked, water's binding among O on Ru and CO's barrier to burning among O on Rh (with 0.44 of a layer, against the measured 0.5), and the mean absolute error was 0.18 eV (20% of the mean size) in rev-vdW-DF2, 0.33 (37%) in r²SCAN+rVV10, 0.18 (21%) in optB88-vdW and 0.27 (30%) in RPBE. These are too few for a pass.", "A lower arrangement may exist. A fragment that is no step's reactant has seldom had such a start.", "Of 161 random states and tops on covered faces, a search twice as long from another seed found one lower by over 0.1 eV for 29 (18%), by 1.12 eV at most, and only a higher one for 25. It found one for 1 of the 2 that had none.", "In 14 random cases with no spin in the narrower cells, VASP's r²SCAN+rVV10 gave the saddles' heights over their two ends within 0.008 eV of this program's on average (1.0% of their mean size), and 0.04 eV at worst."], "outcome": "The top is a saddle that was converged on DFT's forces, with a negative curvature along its mode. DFT relaxations from its two sides gave the structures before and after it. Those could stop at 0.05 eV/Å, so either may be a shelf and no true minimum.", "top_above_the_reactants_eV": {"covered": {"rev-vdW-DF2": 0.04, "r²SCAN+rVV10": 0.2, "optB88-vdW": 0.02, "RPBE": -0.51, "range": "0.71 eV, 369% of their mean size (0.18 eV without RPBE)"}}, "top_above_the_free_molecule_eV": {"covered": {"rev-vdW-DF2": -2.77, "r²SCAN+rVV10": -3.04, "optB88-vdW": -2.95, "RPBE": -1.26, "range": "1.78 eV, 71% of their mean size (0.27 eV without RPBE)", "signs": "agree"}, "clean": {"rev-vdW-DF2": -3.55, "r²SCAN+rVV10": -3.79, "optB88-vdW": -3.79, "RPBE": -1.59}}, "rates": {"about": "By transition-state theory, at kT/h over the highest in free energy of the top and the two sides, with no tunnelling, diffusion or count of equivalent paths. Where two fragments meet, a constant is per site, and is to be multiplied by both coverages. The adsorbate's atoms vibrate harmonically on a rigid slab, with imaginary modes and those under 50 cm⁻¹ raised to that, which understates the entropy of what is loosely bound. They leave out the layer's own vibrations and the entropy of its arrangements. The products apart have no energy here, so no rise to them is counted.", "°C": [200, 300, 400], "forward": {"rev-vdW-DF2_zero_point_change_to_the_top_eV": 0.01, "rev-vdW-DF2_prefactor_over_the_top_at_300_°C_per_s": "1.2e+14", "log10_rate_constant_per_s": {"rev-vdW-DF2": [13.0, 13.1, 13.1], "r²SCAN+rVV10": [11.7, 12.2, 12.5], "optB88-vdW": [13.0, 13.1, 13.1], "RPBE": [13.0, 13.1, 13.1], "range": [1.3, 0.9, 0.6], "range_without_RPBE": [1.3, 0.9, 0.6]}}, "from_the_gas": {"about": "Of an ideal gas that is trapped at every collision, and then either leaves or takes this step, on 15 sites a nm².", "collisions_per_site_and_s_at_10_Pa": [5200.0, 4700.0, 4400.0], "log10_chance_per_collision": {"rev-vdW-DF2": [0.0, 0.0, 0.0], "r²SCAN+rVV10": [0.0, 0.0, 0.0], "optB88-vdW": [0.0, 0.0, 0.0], "RPBE": [-0.1, -0.8, -1.6], "range": [0.1, 0.8, 1.6], "range_without_RPBE": [0.0, 0.0, 0.0]}}}, "in_rev-vdW-DF2": {"apart": {"Cu(P(CH3)3)(acac)*": "Cu to 3 Al; O to 1 Al (×2); C to 1 Al"}, "along_the_path": {"before": {"eV_against_the_top_on_the_structures_mesh": -0.02, "parting_Cu1–O7_Å": 2.17, "bonded": "Cu to 4 Al; O to 1 Al"}, "top": {"eV_against_the_top_on_the_structures_mesh": 0.0, "parting_Cu1–O7_Å": 2.44, "bonded": "Cu to 4 Al; O to 1 Al"}, "after": {"eV_against_the_top_on_the_structures_mesh": -0.9, "parting_Cu1–O7_Å": 3.83, "bonded": "Cu to 4 Al; O to 2 Al; O to 1 Al"}}, "at_the_top": {"bonds_to_the_slab_Å": {"Cu1–Al(l)": [2.43, 2.47, 2.49, 2.55], "O15–Al(l)": [1.79]}, "own_bonds_Å": {"C2–C6": 1.51, "C6–O7": 1.26, "C6–C8": 1.43, "C8–C10": 1.38, "C10–C11": 1.5, "C10–O15": 1.31, "Cu1–P20": 2.25, "C16–P20": 1.83, "P20–C21": 1.84, "P20–C25": 1.83}, "bader_charge_e": -1.62, "bader_charges_e": {"Cu1": -0.86, "C2": -0.02, "C6": 0.83, "O7": -1.18, "C8": -0.06, "C10": 0.67, "C11": 0.02, "O15": -1.36, "C16": -0.54, "P20": 1.55, "C21": -0.52, "C25": -0.53}, "work_function_eV": {"the_layer_alone": 4.29, "with_it": 3.37}, "wavenumbers_cm-1": "16 34 34 46 52 61 76 94 98 99 111 115 127 138 157 161 176 188 199 211 216 223 244 246 316 328 352 426 505 536 620 635 643 706 714 770 788 819 827 900 908 930 934 936 993 995 1009 1012 1177 1225 1263 1268 1287 1330 1343 1371 1394 1398 1402 1406 1409 1412 1414 1415 1425 1432 1484 1562 2917 2925 2933 2934 2939 2978 2983 3013 3016 3017 3021 3022 3028 3038 3043 3086", "structure_Å": "Cu1 0.00 0.00 4.11; C2 -2.83 1.16 5.90; H3 -3.82 1.32 5.44; H4 -2.41 0.22 5.52; H5 -2.99 1.08 6.99; C6 -1.91 2.32 5.59; O7 -0.77 2.09 5.09; C8 -2.40 3.62 5.94; H9 -3.33 3.65 6.50; C10 -1.78 4.84 5.71; C11 -2.33 6.11 6.29; H12 -3.20 5.94 6.94; H13 -2.61 6.79 5.47; H14 -1.53 6.61 6.87; O15 -0.71 4.99 4.97; C16 1.71 -2.33 6.01; H17 2.20 -2.56 6.96; H18 0.93 -3.08 5.80; H19 2.45 -2.38 5.19; P20 0.95 -0.66 6.04; C21 -0.12 -0.73 7.53; H22 0.45 -1.07 8.41; H23 -0.96 -1.41 7.35; H24 -0.52 0.27 7.73; C25 2.33 0.42 6.59; H26 2.76 0.07 7.54; H27 3.11 0.42 5.81; H28 1.95 1.44 6.70; Al(l) -1.03 -1.97 2.98; Al(l) 1.88 -0.43 2.62; Al(l) -1.32 0.50 2.09; Al(l) 0.56 2.16 2.88; Al(l) -0.53 4.82 3.20"}}, "notes": ["Cu(P(CH3)3)(acac)* is bound differently on the clean face (Cu to 3 Al; O to 1 Al; C to 1 Al; O to 2 Al), so the two faces' values are of unlike states.", "On the clean face, the Cu–O distance is already 2.24 Å in the minimum before the saddle, which is past what counts as a bond.", "Where a top lies below the reactants or the products, the barrier is only the rise to the higher of those."], "doubts": ["Some of these results are doubtful; see the notes after them."], "notes_on_the_results": {"doubts": ["In rev-vdW-DF2 1 of 4 starts of Cu(P(CH3)3)(acac)* didn't stay as they were. The lowest of those became Cu(P(CH3)3)* + acac*, 0.68 eV below the given state, which may be short-lived.", "On a rigid slab the saddle has no imaginary mode, so its lowest one is left out of the rates."]}, "run_times": ["a search for a fragment's layers with the learned potential PET-MAD (140 atoms): 4,751 s on 16 vCPUs (AMD EPYC).", "anneals by molecular dynamics, and relaxations with a learned potential, and not DFT (139 atoms): 157 s on one shared H100.", "relaxations with a learned potential, and not DFT (139 atoms): 3 s on one shared H100.", "rev-vdW-DF2 relaxation of a slab in our DFT code, 4 runs (139 atoms): 76 to 296 s each on 16 vCPUs (AMD EPYC, Intel Xeon).", "rev-vdW-DF2 single point on a slab in our DFT code, with a search for lower electronic states, 2 runs (139 atoms): 48 to 547 s each on 16 vCPUs (AMD EPYC, Intel Xeon).", "a search for a fragment's poses with the learned potential PET-MAD (167 atoms): 3,039 s on 16 vCPUs (AMD EPYC).", "a search for a step's saddles with the learned potential PET-MAD (167 atoms): 1,547 s on 16 vCPUs (AMD EPYC).", "rev-vdW-DF2 search for a saddle and its ends in our DFT code, with the learned potential PET-MAD choosing the steps (167 atoms): 1,855 s on 16 vCPUs (AMD EPYC).", "a run of our DFT code that needed more memory, 2 runs (139 to 167 atoms): 235 to 433 s each on 16 vCPUs (AMD EPYC, Intel Xeon).", "rev-vdW-DF2 single point on a slab in our DFT code, with a search for lower electronic states, 2 runs (139 to 167 atoms): 211 to 259 s each on 32 vCPUs (Intel Xeon).", "r²SCAN+rVV10 single point on a slab in our DFT code, with a search for lower electronic states, 2 runs (139 to 167 atoms): 388 to 499 s each on 16 vCPUs (Intel Xeon).", "optB88-vdW single point on a slab in our DFT code, with a search for lower electronic states, 2 runs (139 to 167 atoms): 80 to 177 s each on 16 vCPUs (AMD EPYC, Intel Xeon).", "RPBE single point on a slab in our DFT code, with a search for lower electronic states, 2 runs (139 to 167 atoms): 116 to 186 s each on 16 vCPUs (Intel Xeon).", "rev-vdW-DF2 force constants of an adsorbate by finite differences in our DFT code, 5 runs (167 atoms): 942 to 1,244 s each on 16 vCPUs (AMD EPYC)."]}